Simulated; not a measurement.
{"material": "amorphous Al₀.₇Ga₀.₃O₁.₂₉N₀.₁₄ on 4H-SiC", "family": "amorphous insulators on GaN and silicon carbide", "design": {"channel": "4H-SiC", "host": "Al", "guest": "Ga", "share": 0.3, "nitrogen": 0.1}, "what": "one cell of amorphous Al₀.₇Ga₀.₃O₁.₂₉N₀.₁₄", "formula": "Al36Ga15N7O66", "method": "Quenched from the melt with the learned potential PET-MAD, which also gave the vibrations, and relaxed with its cell in r²SCAN (our DFT code). The gap with vibrations is from one snapshot, so its difference from the gap at rest is noisy. A gap is at Γ. It passes over one filled level for every 20 anions, and up to as many empty ones that are spread over fewer than ten atoms. The optical permittivity is from r²SCAN in VASP.", "check_against_measurements": {"summary": "Barriers for holes were compared with 18 photoemission values from three groups, mostly of simple oxides on GaN. A change of insulator within one group's values was 0.63 eV off, against 1.03 eV for predicting no change, but among the metal oxides alone it was hardly better than predicting no change. Barriers for electrons failed the same check (1.6 eV off, no better than no change), and oxynitrides, the interface's own dipole and the other properties are unchecked.", "properties": {"barrier for holes": {"bar": "missed, with an error in a change of 0.63 eV, where 0.5 was allowed and predicting no change gives 1.03", "least_change_taken_as_resolved": "0.65 eV"}}, "failed": {"barrier for electrons": "an error in a change of 1.63 eV, against a bar of 0.50 and 1.60 for predicting no change"}}, "known_limit": "Against 12 measured cases on GaN and SiC, ten of this method's conduction edges were within about 0.8 eV, as often high as low. MgO's was about 3 eV too low, and that of an oxide of Al and Ti 1.5 eV too high. So a change in the barrier for electrons between insulators was no better than predicting none.", "caveats": ["By our own rule, a cell is partly crystallised if its cations' strongest Bragg peak is over half a perfect crystal's. Glassy ones have 0.15 to 0.4 of it, and some lie between.", "The hybrid's gaps of these glasses can miss those of real films by about 2 eV either way. Silica's is 9.9 eV against a measured 8.9 (Afanas'ev and Stesmans, 2000), and MgO's barriers on GaN are 2.3 eV for holes and 0.1 for electrons, against a measured 1.2 and 2.8 (Supardan and colleagues, 2019)."], "quench_ps": 14.1, "partly_crystallised": false, "gap_ev": {"r2scan": 3.263, "hse06": 4.372, "dielectric_dependent_pbe0": 5.828, "dielectric_dependent_pbe0_with_vibrations": 5.639}, "cations": {"Al": {"anions_around": 4.389, "median_bond_angstrom": 1.814}, "Ga": {"anions_around": 4.4, "median_bond_angstrom": 1.913}}, "largest_force_left_ev_angstrom": 0.023, "structure_from_learned_potential": {"lattice_angstrom": [[11.208, 0.0, 0.0], [0.0, 11.208, 0.0], [0.0, 0.0, 11.208]], "sites_fractional": [["O", 0.1071, 0.3167, 0.8604], ["Ga", 0.1392, 0.3058, 0.6113], ["N", 0.7798, 0.954, 0.2976], ["Al", 0.5184, 0.7862, 0.8173], ["Ga", 0.6501, 0.9373, 0.6004], ["Al", 0.7772, 0.9862, 0.1189], ["Al", 0.8475, 0.3321, 0.1674], ["O", 0.4123, 0.059, 0.283], ["O", 0.0104, 0.6071, 0.2199], ["O", 0.2671, 0.0775, 0.4566], ["Al", 0.4036, 0.3415, 0.5593], ["Al", 0.3636, 0.4599, 0.817], ["Ga", 0.7486, 0.1979, 0.6425], ["Al", 0.6495, 0.6936, 0.5898], ["O", 0.5551, 0.66, 0.47], ["O", 0.364, 0.7738, 0.8499], ["Al", 0.2159, 0.8317, 0.4915], ["O", 0.3715, 0.6541, 0.3044], ["Al", 0.1111, 0.079, 0.4868], ["O", 0.8788, 0.2194, 0.8519], ["O", 0.2145, 0.4526, 0.1089], ["Al", 0.6317, 0.4525, 0.718], ["Al", 0.666, 0.5398, 0.2184], ["Ga", 0.0096, 0.1723, 0.2432], ["Al", 0.5104, 0.2994, 0.2947], ["Al", 0.041, 0.1681, 0.8109], ["Al", 0.6137, 0.1914, 0.0881], ["Ga", 0.4936, 0.9563, 0.1848], ["O", 0.5501, 0.5898, 0.116], ["O", 0.1661, 0.2047, 0.2809], ["O", 0.4119, 0.4406, 0.9677], ["O", 0.206, 0.7065, 0.098], ["Al", 0.8638, 0.5202, 0.9374], ["O", 0.0869, 0.7833, 0.8399], ["O", 0.5027, 0.5291, 0.7816], ["O", 0.9881, 0.2817, 0.1014], ["O", 0.718, 0.5664, 0.6409], ["Al", 0.7396, 0.7625, 0.9641], ["O", 0.4982, 0.2874, 0.1291], ["N", 0.7123, 0.0427, 0.7164], ["N", 0.5326, 0.816, 0.2678], ["O", 0.6193, 0.0357, 0.1167], ["Al", 0.7272, 0.2858, 0.8904], ["Al", 0.2031, 0.1049, 0.0087], ["Al", 0.2255, 0.336, 0.3459], ["Al", 0.1181, 0.5749, 0.1004], ["O", 0.7882, 0.1491, 0.4896], ["Ga", 0.6963, 0.0828, 0.3677], ["O", 0.373, 0.8569, 0.4826], ["O", 0.9667, 0.7825, 0.3815], ["O", 0.2102, 0.7944, 0.6561], ["O", 0.9284, 0.586, 0.4906], ["O", 0.2357, 0.5582, 0.8057], ["O", 0.3481, 0.3289, 0.7206], ["O", 0.1498, 0.4768, 0.3592], ["Al", 0.9431, 0.7256, 0.8005], ["O", 0.2559, 0.3086, 0.5004], ["Al", 0.8945, 0.2633, 0.4641], ["Al", 0.838, 0.9822, 0.8154], ["Ga", 0.5665, 0.5272, 0.9516], ["O", 0.0669, 0.4406, 0.6515], ["O", 0.7813, 0.4653, 0.152], ["O", 0.0341, 0.214, 0.5144], ["O", 0.7395, 0.807, 0.5252], ["O", 0.8413, 0.3478, 0.5827], ["O", 0.1738, 0.6806, 0.4444], ["Al", 0.113, 0.3522, 0.0217], ["O", 0.5516, 0.4096, 0.5811], ["O", 0.9844, 0.0145, 0.7553], ["O", 0.9062, 0.0805, 0.1526], ["O", 0.4674, 0.236, 0.4458], ["O", 0.9775, 0.8398, 0.1654], ["O", 0.9013, 0.288, 0.3113], ["Al", 0.9424, 0.9185, 0.3042], ["O", 0.1956, 0.0017, 0.1282], ["O", 0.0557, 0.11, 0.9573], ["O", 0.8205, 0.8228, 0.8425], ["Al", 0.5669, 0.0807, 0.806], ["Al", 0.4526, 0.7611, 0.3969], ["O", 0.4048, 0.8605, 0.0789], ["O", 0.1988, 0.883, 0.3211], ["Al", 0.3516, 0.3603, 0.1005], ["O", 0.6442, 0.206, 0.2732], ["O", 0.7399, 0.8331, 0.1014], ["N", 0.9239, 0.5661, 0.784], ["O", 0.8154, 0.0231, 0.9649], ["Ga", 0.2449, 0.043, 0.2855], ["Al", 0.0429, 0.6124, 0.3782], ["Al", 0.5305, 0.5061, 0.4608], ["O", 0.2428, 0.2496, 0.0502], ["Ga", 0.6947, 0.8137, 0.2744], ["Al", 0.8911, 0.6974, 0.1643], ["Al", 0.0771, 0.8868, 0.6952], ["Al", 0.4278, 0.0779, 0.4495], ["O", 0.5331, 0.9364, 0.8683], ["N", 0.7115, 0.4529, 0.8988], ["O", 0.5722, 0.801, 0.6726], ["Ga", 0.8988, 0.4973, 0.6312], ["Al", 0.9083, 0.1516, 0.0063], ["O", 0.9532, 0.7921, 0.6582], ["O", 0.6064, 0.7003, 0.9128], ["Al", 0.2275, 0.718, 0.7904], ["O", 0.359, 0.3639, 0.2696], ["N", 0.2991, 0.0635, 0.8883], ["O", 0.3759, 0.4944, 0.4858], ["Ga", 0.4387, 0.7102, 0.1584], ["O", 0.1022, 0.9397, 0.5483], ["Al", 0.3208, 0.1629, 0.759], ["Ga", 0.0759, 0.4823, 0.8194], ["O", 0.848, 0.6596, 0.0138], ["O", 0.6675, 0.2955, 0.7385], ["O", 0.7661, 0.2454, 0.0578], ["Ga", 0.373, 0.9265, 0.9275], ["O", 0.5765, 0.0132, 0.4718], ["O", 0.1673, 0.1647, 0.6988], ["Al", 0.2739, 0.5696, 0.3956], ["Ga", 0.1494, 0.8407, 0.1665], ["Ga", 0.8934, 0.749, 0.518], ["O", 0.5878, 0.4501, 0.3263], ["N", 0.0237, 0.4953, 0.9889], ["O", 0.6028, 0.1823, 0.9234], ["O", 0.4555, 0.1122, 0.6952], ["O", 0.7619, 0.6645, 0.2641], ["O", 0.0207, 0.0451, 0.3555]]}, "structure_after_r2scan": {"lattice_angstrom": [[10.991, 0.019, -0.075], [0.019, 11.197, 0.005], [-0.075, 0.005, 11.44]], "sites_fractional": [["O", 0.1106, 0.3174, 0.8678], ["Ga", 0.1385, 0.3023, 0.6093], ["N", 0.7767, 0.9518, 0.292], ["Al", 0.5205, 0.7855, 0.815], ["Ga", 0.6486, 0.9384, 0.6014], ["Al", 0.7736, 0.9879, 0.1165], ["Al", 0.8417, 0.3301, 0.1681], ["O", 0.4143, 0.0634, 0.2828], ["O", 0.0137, 0.6079, 0.2199], ["O", 0.2687, 0.073, 0.4558], ["Al", 0.4064, 0.3416, 0.5611], ["Al", 0.3642, 0.4578, 0.8168], ["Ga", 0.7456, 0.2001, 0.6386], ["Al", 0.6496, 0.6956, 0.5885], ["O", 0.5602, 0.658, 0.4669], ["O", 0.3645, 0.7763, 0.8492], ["Al", 0.2171, 0.8295, 0.4955], ["O", 0.3693, 0.6477, 0.3082], ["Al", 0.1093, 0.0757, 0.4805], ["O", 0.8807, 0.2206, 0.8561], ["O", 0.2183, 0.4529, 0.1138], ["Al", 0.6332, 0.4563, 0.7198], ["Al", 0.658, 0.5402, 0.2162], ["Ga", 0.0077, 0.1713, 0.2421], ["Al", 0.5148, 0.2982, 0.295], ["Al", 0.043, 0.1697, 0.8161], ["Al", 0.6093, 0.192, 0.0769], ["Ga", 0.489, 0.957, 0.1829], ["O", 0.5383, 0.5906, 0.1154], ["O", 0.1655, 0.2035, 0.2849], ["O", 0.4101, 0.4367, 0.9655], ["O", 0.2235, 0.7038, 0.1112], ["Al", 0.866, 0.523, 0.9357], ["O", 0.0885, 0.7841, 0.8376], ["O", 0.5022, 0.53, 0.7825], ["O", 0.9866, 0.283, 0.103], ["O", 0.7201, 0.5703, 0.6445], ["Al", 0.7403, 0.7655, 0.9637], ["O", 0.5034, 0.2921, 0.1295], ["N", 0.7127, 0.0452, 0.7149], ["N", 0.523, 0.8143, 0.2622], ["O", 0.6136, 0.0388, 0.1122], ["Al", 0.7284, 0.288, 0.8883], ["Al", 0.2067, 0.1054, 0.0117], ["Al", 0.2271, 0.3343, 0.3491], ["Al", 0.1224, 0.5748, 0.1046], ["O", 0.7872, 0.1473, 0.4901], ["Ga", 0.697, 0.0789, 0.3677], ["O", 0.3752, 0.8454, 0.4857], ["O", 0.9631, 0.7789, 0.3796], ["O", 0.2111, 0.797, 0.6567], ["O", 0.9275, 0.5864, 0.4923], ["O", 0.2368, 0.5596, 0.8039], ["O", 0.3496, 0.3299, 0.7197], ["O", 0.1479, 0.4749, 0.3623], ["Al", 0.9431, 0.7263, 0.7972], ["O", 0.2568, 0.3055, 0.5017], ["Al", 0.8917, 0.2634, 0.4611], ["Al", 0.838, 0.9836, 0.8171], ["Ga", 0.5654, 0.5285, 0.9529], ["O", 0.0669, 0.4353, 0.6566], ["O", 0.7748, 0.4639, 0.1536], ["O", 0.0338, 0.2109, 0.5112], ["O", 0.739, 0.811, 0.5263], ["O", 0.8411, 0.3487, 0.5781], ["O", 0.1707, 0.68, 0.4487], ["Al", 0.114, 0.3537, 0.0255], ["O", 0.5561, 0.4114, 0.5826], ["O", 0.9858, 0.0151, 0.7578], ["O", 0.905, 0.08, 0.15], ["O", 0.472, 0.2389, 0.4468], ["O", 0.9801, 0.8363, 0.1661], ["O", 0.899, 0.2859, 0.3101], ["Al", 0.9415, 0.9139, 0.3016], ["O", 0.1957, 0.003, 0.1303], ["O", 0.0571, 0.1094, 0.9592], ["O", 0.8212, 0.8237, 0.8434], ["Al", 0.5675, 0.0801, 0.804], ["Al", 0.4529, 0.7572, 0.3935], ["O", 0.4006, 0.8657, 0.0749], ["O", 0.2022, 0.8819, 0.3207], ["Al", 0.3543, 0.3604, 0.1033], ["O", 0.6477, 0.2042, 0.2768], ["O", 0.738, 0.8347, 0.0987], ["N", 0.9263, 0.5657, 0.7846], ["O", 0.8134, 0.0235, 0.964], ["Ga", 0.2447, 0.0433, 0.2864], ["Al", 0.039, 0.6133, 0.378], ["Al", 0.5342, 0.5041, 0.4607], ["O", 0.2438, 0.2491, 0.0567], ["Ga", 0.6887, 0.8126, 0.2661], ["Al", 0.8895, 0.6948, 0.1622], ["Al", 0.0765, 0.8899, 0.6932], ["Al", 0.4303, 0.084, 0.4455], ["O", 0.5384, 0.9356, 0.8656], ["N", 0.7122, 0.4544, 0.8988], ["O", 0.5721, 0.8006, 0.6727], ["Ga", 0.9006, 0.4976, 0.6319], ["Al", 0.9082, 0.1518, 0.0071], ["O", 0.9519, 0.7924, 0.6577], ["O", 0.6069, 0.6996, 0.9128], ["Al", 0.2287, 0.7189, 0.7875], ["O", 0.3603, 0.357, 0.2705], ["N", 0.3051, 0.07, 0.8922], ["O", 0.3769, 0.4924, 0.4874], ["Ga", 0.4152, 0.7083, 0.1569], ["O", 0.0982, 0.9387, 0.5459], ["Al", 0.3213, 0.1654, 0.7615], ["Ga", 0.0791, 0.4811, 0.8223], ["O", 0.8471, 0.6595, 0.0146], ["O", 0.674, 0.3002, 0.7381], ["O", 0.7637, 0.2453, 0.055], ["Ga", 0.3769, 0.9289, 0.9258], ["O", 0.5756, 0.0119, 0.4716], ["O", 0.1654, 0.1676, 0.7043], ["Al", 0.2721, 0.5691, 0.4012], ["Ga", 0.1541, 0.8421, 0.169], ["Ga", 0.8947, 0.7504, 0.5175], ["O", 0.5881, 0.45, 0.3269], ["N", 0.0285, 0.4996, 0.9899], ["O", 0.5998, 0.1853, 0.9173], ["O", 0.4549, 0.1129, 0.6958], ["O", 0.7589, 0.664, 0.2579], ["O", 0.0194, 0.0417, 0.3513]]}, "run_times": ["r²SCAN and HSE06 on the channel's crystal in our DFT code (8 atoms): 8 s on 16 vCPUs (Intel Xeon).", "melt, quench and vibrations of the glass with PET-MAD, 6 runs (124 atoms): 2,344 to 2,467 s each on 4 vCPUs (AMD EPYC).", "r²SCAN relaxation of the glass in our DFT code, 6 runs (124 atoms): 138 to 359 s each on 16 vCPUs (AMD EPYC).", "levels of the glass in our DFT code, once with HSE06 and twice with dielectric-dependent PBE0, 6 runs (124 atoms): 211 to 644 s each on 16 vCPUs (AMD EPYC, Intel Xeon).", "melt and quench of the insulator on the channel with PET-MAD, 10 runs (301 atoms): 764 to 3,378 s each on 16 vCPUs (AMD EPYC, Intel Xeon).", "r²SCAN relaxation of the stack in our DFT code, 10 runs (397 atoms): 157 to 573 s each on 16 vCPUs (AMD EPYC, Intel Xeon)."]}